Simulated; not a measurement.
{"formula": "InAl3P4", "space_group": "P-43m", "property": "a dopant's or impurity's charge states, levels and formation energy", "of": {"defect": "Ca on In's site"}, "series": ["Guests on In's site in InAl3P4 (P-43m)", "Ca on In's site in different crystals"], "results": {"r²SCAN": {"method": {"name": "r²SCAN supercell at one k-point, searched from several starting structures in PBEsol, corrected for its size, and set against HSE06's band edges, with the energies of the states that are stable or nearly so from a larger supercell of 96 atoms", "program": "VASP 6.6.1 for the supercells and the alignment of the band edges, and our DFT code for the host's permittivities, gap in HSE06 and competing phases, with our own scripts for the search, the relaxations and the size correction", "known_error": "As it's run here, 23 levels of single acceptors were 0.20 eV from measured ones on average, or 48% of their mean depth, and mostly too deep. It gave no value for 1 more, which may be the harder ones. The tests of the method as it's run here weren't blind: the calculation, and our rules for which values count, were refined after results on those cases had been seen, though nothing was fitted to them. With earlier builds and no larger supercell, a blind test missed our pass mark on 15 acceptors, whose depths were 0.20 eV from measured ones on average (75% of the mean depth), and mostly too large. Localised holes have come out as much as 0.8 eV too deep, which for Zn in Ga₂O₃ was 108% of the measured depth. Formation energies were checked only for 8 interstitial 3d metals in Si, and were 0.43 eV (16%) from measured ones on average, and mostly too low.", "formation_energies": "They are VASP's, all lowered by 0.03 eV, which is our DFT code's difference from it on single points at a charge of −1, each with its own elements. That is because VASP's PAW files here are lighter."}, "values": {"host_band_gap_in_HSE06_eV": 2.4, "stable_charges": [0, -1], "further_charges_may_be_stable": true, "transition_levels": [{"charges": "0/-1", "rests_on": "the carrier's orbital in the distorted cell without it, which avoids self-interaction", "above_valence_band_eV": 0.57, "below_conduction_band_eV": 1.83}], "formation_energy_with_fermi_level_at_valence_band_top_eV": {"+2": 3.48, "+1": 3.11, "0": 2.66, "-1": 3.23}, "formation_energy_with_fermi_level_in_mid_gap_eV": 2.03, "growth_for_these_energies": {"favours_the_defect": "most", "chemical_potentials_from_elements_at_0_K_eV": {"Ca": -2.4, "In": -0.52}, "in_equilibrium_with": ["the phases into which the crystal would decompose, in its place", "solid InP from the Materials Project", "solid AlP from the Materials Project", "solid Ca₅P₈ from the Materials Project", "solid Ca₃Al₂P₄ from the Materials Project"]}, "unpaired_electrons": {"0": 1, "-1": 0}}, "bader_charges": {"method": "Bader's partition of r²SCAN's density in our DFT code, on VASP's structures and spins, in units of e. They are usually much smaller than formal charges.", "by_the_cell's_charge": {"−1": {"guest": 1.42, "atom_that_it_replaces": 0.95, "nearest_neighbours": [{"element": "P", "count": 4, "mean_charge": -2.17, "in_the_perfect_crystal": -1.89}]}}}, "second_code": {"method": "Our DFT code repeated the stable states in r²SCAN as single points on VASP's structures and spins, with its own PAW files and its own energies of the elements. It then searched each for a lower electronic state, with the spin free and the atoms held. The structures, the band edges, any change in a larger supercell and any hydrogen-like estimate are taken from the first calculation, so those aren't checked. For a localised carrier only the closed shell at its structure was repeated, since its energy is taken from that.", "levels_above_valence_band": {"(0/−1)": {"VASP_eV": 0.57, "dft_eV": 0.56, "difference_as_percent_of_the_gap": -0.4}}, "formation_energy_from_the_elements_in_mid_gap": {"VASP_eV": 0.18, "dft_eV": 0.14, "difference_as_percent": -18.8}, "search_by_charge": {"−1": "It found no state more than 0.05 eV lower."}}}, "HSE06": {"method": {"name": "HSE06 supercell at one k-point, with the atoms relaxed from where r²SCAN left them after a search in PBEsol, and corrected for its size, with r²SCAN's changes of energy in a larger supercell of 96 atoms", "program": "Our DFT code, after the semilocal runs in VASP 6.6.1, with our own scripts for the search, the relaxations and the size correction", "known_error": "As it's run here, 22 levels of single acceptors were 0.12 eV from measured ones on average, or 29% of their mean depth. It gave no value for 2 more, which may be the harder ones. The tests of the method as it's run here weren't blind: the calculation, and our rules for which values count, were refined after results on those cases had been seen, though nothing was fitted to them. It usually binds a localised hole less deeply than the study in r²SCAN does."}, "values": {"host_band_gap_eV": 2.4, "stable_charges": [1, 0, -1], "further_charges_may_be_stable": true, "transition_levels": [{"charges": "+1/0", "above_valence_band_eV": 0.03, "below_conduction_band_eV": 2.37}, {"charges": "0/-1", "above_valence_band_eV": 0.39, "below_conduction_band_eV": 2.01}], "capture_of_a_carrier": {"charge_before": 0, "captures": "electron", "zero_phonon_line_eV": 2.01, "relaxation_energy_eV": 0.28, "mean_phonon_energy_meV": 34, "huang_rhys_factor": 8.3, "classical_barrier_to_nonradiative_capture_eV": 2.64, "emission_peak_if_radiative_eV": 1.73, "emission_width_at_300_K_eV": 0.3}}}, "DD-RSH-CAM": {"method": {"name": "DD-RSH-CAM supercell at one k-point, with the atoms relaxed from where r²SCAN left them after a search in PBEsol, and corrected for its size, with r²SCAN's changes of energy in a larger supercell of 96 atoms", "program": "Our DFT code, after the semilocal runs in VASP 6.6.1, with our own scripts for the search, the relaxations and the size correction", "known_error": "As it's run here, 20 levels of single acceptors were 0.53 eV from measured ones on average, or 122% of their mean depth, and mostly too deep. We count that as a miss. It gave no value for 4 more, which may be the harder ones. The tests of the method as it's run here weren't blind: the calculation, and our rules for which values count, were refined after results on those cases had been seen, though nothing was fitted to them. Localised holes have come out over 1 eV too deep, which for Li in MgO is over 150% of the measured depth."}, "values": {"host_band_gap_eV": 2.55, "stable_charges": [1, 0, -1], "further_charges_may_be_stable": true, "transition_levels": [{"charges": "+1/0", "above_valence_band_eV": 0.16, "below_conduction_band_eV": 2.39}, {"charges": "0/-1", "above_valence_band_eV": 0.52, "below_conduction_band_eV": 2.03}], "capture_of_a_carrier": {"charge_before": 0, "captures": "electron", "zero_phonon_line_eV": 2.03, "relaxation_energy_eV": 0.28, "mean_phonon_energy_meV": 34, "huang_rhys_factor": 8.2, "classical_barrier_to_nonradiative_capture_eV": 2.8, "emission_peak_if_radiative_eV": 1.76, "emission_width_at_300_K_eV": 0.3}}}}, "formation_energy_from_the_elements_in_mid_gap": {"about": "The guest comes from its element at 0 K, and any atom that it replaces returns to its own, so no compound limits their chemical potentials. The Fermi level is in the middle of HSE06's gap, and each method has its own lowest charge there. The elements have r²SCAN's structures and magnetic orders in each method, but for weak moments and moves worth under 0.05 eV, and any change that r²SCAN found in a larger supercell is added in each. Unless it's noted otherwise, the r²SCAN and rev-vdW-DF2 values are VASP's, shifted by our DFT code's difference from it on single points in r²SCAN. The HSE06 value comes from the same code and supercells as its levels, with no dispersion forces. The rev-vdW-DF2 value comes from single points in VASP on r²SCAN's structures and spins, at each charge within 0.5 eV of the lowest in r²SCAN. HSE06's and rev-vdW-DF2's formation energies haven't been checked against measurements.", "r²SCAN": {"program": "VASP, shifted towards our DFT code", "charge": -1, "energy_eV": 0.14}, "HSE06": {"program": "our DFT code", "charge": -1, "energy_eV": 0.19, "by_charge_with_fermi_level_at_valence_band_top_eV": {"+1": 0.96, "0": 1.0, "−1": 1.39}}, "rev-vdW-DF2": {"program": "VASP, shifted towards our DFT code", "charge": -1, "energy_eV": -0.04}, "agreement": {"on_the_sign": "too near zero to tell", "spread_eV": 0.23, "spread_as_percent_of_the_mean_size": 186}}, "explaining_quantities": {"about": "These are for the first supercell, and the charges that came out stable, except those whose energy is only an estimate. Each functional relaxes from the last one's structure, and stops once it's predicted to gain under 8 meV more (16 in r²SCAN, after its first step), so distances may be a few hundredths of an Å off its own minimum, or still the last one's. One k-point can split bonds that should be equal, by as much as 6% for a soft centre in a narrow gap, and so a splitting of that size doesn't show a real distortion. A guest's move off its site may be false too. Orbitals are Kohn–Sham ones at the supercell's one k-point, which misses the band edges, and count from that functional's own valence-band top with no correction for the cell's charge, so they aren't transition levels. The nearest atoms needn't all be bonded.", "host_band_edges_on_r²SCAN's_structure_with_the_mean_potentials_aligned": {"r²SCAN": {"valence_band_top_eV": 0.0, "conduction_band_bottom_eV": 2.06}, "HSE06": {"valence_band_top_eV": -0.28, "conduction_band_bottom_eV": 2.12}}, "host_static_permittivity_in_r²SCAN_principal_values": [10.2, 10.2, 10.2], "r²SCAN": {"moments_and_shares": "within VASP's atomic spheres", "nearest_atoms_of_the_replaced_atom_Å": {"P": [2.52, 2.52, 2.52, 2.52]}, "by_charge": {"0": {"nearest_atoms_Å": {"P": [2.69, 2.69, 2.69, 2.72]}, "guest_off_its_site_Å": 0.24, "largest_move_of_a_host_atom_Å": 0.44, "percent_of_the_trapped_carrier_on_the_guest": 9}, "-1": {"nearest_atoms_Å": {"P": [2.69, 2.69, 2.69, 2.69]}, "guest_off_its_site_Å": 0.02, "largest_move_of_a_host_atom_Å": 0.18, "the_cell's_moment_μB": 0, "highest_filled_orbital": {"eV": 0.06, "percent_on_the_guest": 9}, "lowest_empty_orbital": {"percent_on_the_guest": 3}}}}, "HSE06": {"moments_and_shares": "Hirshfeld's and Voronoi's, in our DFT code", "nearest_atoms_of_the_replaced_atom_Å": {"P": [2.52, 2.52, 2.52, 2.52]}, "by_charge": {"+1": {"nearest_atoms_Å": {"P": [2.69, 2.7, 2.76, 2.77]}, "guest_off_its_site_Å": 0.26, "largest_move_of_a_host_atom_Å": 0.39, "the_cell's_moment_μB": 2, "moment_on_the_guest_μB": 0.18, "highest_filled_orbital": {"eV": -0.35, "percent_on_the_guest": 8}, "lowest_empty_orbital": {"eV": 0.49, "percent_on_the_guest": 9}}, "0": {"nearest_atoms_Å": {"P": [2.69, 2.69, 2.69, 2.75]}, "guest_off_its_site_Å": 0.25, "largest_move_of_a_host_atom_Å": 0.48, "the_cell's_moment_μB": 1, "moment_on_the_guest_μB": 0.09, "highest_filled_orbital": {"eV": -0.14, "percent_on_the_guest": 7}, "lowest_empty_orbital": {"eV": 0.65, "percent_on_the_guest": 8}}, "-1": {"nearest_atoms_Å": {"P": [2.66, 2.66, 2.67, 2.67]}, "guest_off_its_site_Å": 0.02, "largest_move_of_a_host_atom_Å": 0.16, "the_cell's_moment_μB": 0, "highest_filled_orbital": {"eV": -0.06, "percent_on_the_guest": 7}, "lowest_empty_orbital": {"eV": 2.88, "percent_on_the_guest": 2}}}}, "DD-RSH-CAM": {"moments_and_shares": "Hirshfeld's and Voronoi's, in our DFT code", "nearest_atoms_of_the_replaced_atom_Å": {"P": [2.52, 2.52, 2.52, 2.52]}, "by_charge": {"+1": {"nearest_atoms_Å": {"P": [2.69, 2.7, 2.76, 2.76]}, "guest_off_its_site_Å": 0.26, "largest_move_of_a_host_atom_Å": 0.37, "the_cell's_moment_μB": 2, "moment_on_the_guest_μB": 0.18, "highest_filled_orbital": {"eV": -0.33, "percent_on_the_guest": 8}, "lowest_empty_orbital": {"eV": 0.7, "percent_on_the_guest": 9}}, "0": {"nearest_atoms_Å": {"P": [2.68, 2.69, 2.69, 2.74]}, "guest_off_its_site_Å": 0.25, "largest_move_of_a_host_atom_Å": 0.47, "the_cell's_moment_μB": 1, "moment_on_the_guest_μB": 0.09, "highest_filled_orbital": {"eV": -0.13, "percent_on_the_guest": 7}, "lowest_empty_orbital": {"eV": 0.86, "percent_on_the_guest": 8}}, "-1": {"nearest_atoms_Å": {"P": [2.66, 2.66, 2.66, 2.66]}, "guest_off_its_site_Å": 0.02, "largest_move_of_a_host_atom_Å": 0.15, "the_cell's_moment_μB": 0, "highest_filled_orbital": {"eV": -0.05, "percent_on_the_guest": 7}, "lowest_empty_orbital": {"eV": 3.03, "percent_on_the_guest": 2}}}}}, "structure": {"host": {"relaxed_in": "r²SCAN", "relaxed_by": "our DFT code", "cell": {"a": 5.579}, "sites": [["In", "1a", 0, 0, 0], ["Al", "3c", 0, 0.5, 0.5], ["P", "4e", 0.261, 0.261, 0.261]], "starting_structure": "an ordered model of a disordered alloy, made by putting other elements into a structure from the Materials Project or the Crystallography Open Database and relaxing it with the learned potential PET-OMat"}, "defect_in_r²SCAN": {"supercell_vectors_Å": [[-5.579, -5.579, 5.579], [-5.579, 5.579, 5.579], [-5.579, 0.0, -11.159]], "the_16_nearest_atoms_from_the_guest_by_charge_Å": {"0": [["P", -1.64, 1.37, -1.63], ["P", 1.35, -1.65, -1.64], ["P", -1.64, -1.64, 1.36], ["P", 1.56, 1.58, 1.58], ["Al", 2.71, -0.18, 2.73], ["Al", 2.71, 2.74, -0.18], ["Al", -0.21, 2.74, 2.72], ["Al", 2.63, -0.16, -2.93], ["Al", 2.63, -2.94, -0.17], ["Al", -2.95, -0.16, 2.63], ["Al", -0.18, -2.94, 2.65], ["Al", -0.18, 2.66, -2.93], ["Al", -2.95, 2.65, -0.17], ["Al", -2.92, -0.11, -2.92], ["Al", -2.93, -2.92, -0.12], ["Al", -0.14, -2.93, -2.93]], "-1": [["P", 1.56, 1.54, 1.56], ["P", -1.56, 1.54, -1.57], ["P", -1.54, -1.59, 1.54], ["P", 1.54, -1.58, -1.55], ["Al", -2.8, -0.05, 2.79], ["Al", 0.02, 2.79, 2.8], ["Al", -2.8, 2.79, -0.03], ["Al", 2.8, -0.05, -2.79], ["Al", 2.81, 2.79, 0.02], ["Al", -0.02, 2.79, -2.81], ["Al", 2.81, 0.0, 2.81], ["Al", -2.8, 0.0, -2.82], ["Al", 2.8, -2.84, -0.03], ["Al", -2.8, -2.84, 0.02], ["Al", -0.02, -2.84, 2.81], ["Al", 0.02, -2.84, -2.81]]}}}, "notes": {"on all the methods": ["Charges from +3 to −1 were calculated, in a supercell of 48 atoms whose images lie 9.7 Å apart. There, at one mean-value k-point, away from Γ, VASP relaxed 41 defect structures with PBEsol, and then, with r²SCAN, the best at each charge that the defect held. A relaxation stops, often at its first step in the second functional, once it is predicted to gain under 4 meV more in the first or 8 meV in the second (16 after its first step), and that gain is counted. One that runs out of steps may have up to 50 meV left. The size correction (after Kumagai and Oba) uses a static permittivity of 10.2. Of the structures in PBEsol, 20 began from random distortions, at charges of +1, 0 and −1. Where PBEsol left other forms near the best there, the lowest few were relaxed in r²SCAN too. Last, two in PBEsol began from the best structure of a nearby charge. That stage found no clearly lower state that is counted.", "Only the nearest neighbours are listed, so longer bonds may be left out.", "Every value leaves out spin–orbit coupling, which in r²SCAN narrows the host's gap by 0.04 eV (2%).", "The host was relaxed with its symmetry kept. On a coarser k-mesh that both codes took, VASP's gap with the supercell's PAW files differs from our DFT code's in HSE06 by +0.001 eV (+0.1%), and in DD-RSH-CAM by +0.004 eV (+0.1%).", "DD-RSH-CAM's share of exact exchange comes from the electronic permittivity in r²SCAN, and wasn't made self-consistent. Fitted to the screening in the random-phase approximation on r²SCAN's bands, its inverse range is 1.23 Å⁻¹.", "The search can still miss a lower structure. In 91 settled defects of a random sample, twelve further random starting structures at each charge that they held lowered the least energy at some Fermi level by over 0.1 eV in 11, in r²SCAN's first supercell. The median of those falls was 0.4 eV (17% of the gap), and the largest 1.9 eV. Counting unstable charges too, 27 of 424 states fell by over 0.1 eV. This record's values include no such further random structures.", "To scale any error here, 0.1 eV is 4.2% of this crystal's gap in HSE06. The tests and other runs of ours that the methods' notes cite mostly used earlier builds of the programs."], "on r²SCAN": ["Aligned by the mean electrostatic potential, HSE06's valence-band top lies 0.28 eV below r²SCAN's, and its conduction-band bottom 0.06 eV above r²SCAN's, whose gap is 2.06 eV with the supercell's settings. Unless it is said below, a deep level stays put while those edges move, so its depth changes by that edge's shift.", "With r²SCAN, VASP also relaxed the states that are stable or nearly so in a larger supercell, of 96 atoms whose images lie 13.7 Å apart, and corrected them likewise. That changed their energies by +0.02 eV at 0 with the hole trapped and +0.03 eV at −1. One more state was run in that cell, but at a charge of 0 in a form that isn't r²SCAN's stable one, a carrier that was held in the first cell didn't stay localised there by our test, which can be too strict, so its energy is less sure. The results include those changes, while the structures and the relaxation that follows a capture are the first cell's. Any other charge takes the change of the nearest one that was repeated without a trapped carrier. Counting from the valence-band top, the first cell alone gave (0/−1) at 0.56 eV.", "Where one more hole or electron leaves the structure and the other spins much as they were, the number of such carriers that are taken to move with their band edge grows by at most one, and beyond the stable charges it doesn't fall. ", "At the level (0/−1) the hole is localised on a single P (one with 3 Al and 1 Ca neighbours), though it is at the point of spreading. Its energy is taken from the orbital that it empties, in the distorted cell with that orbital filled, since r²SCAN would spread it out, and moves with the valence-band top from r²SCAN to HSE06. It isn't known whether the defect can turn positive, since no starting structure put a second hole into the first one's distortion.", "At a charge of −1, it has 4 P at 2.69 Å, where In had 4 P at 2.52 Å. At a charge of 0 the defect has the localised hole. 48% of its orbital is on one P, with 9% on one Ca nearby. The P's 3 bonds to Al, of 2.34 Å, lengthen by 0.06 Å, and its bond to Ca, of 2.69 Å, lengthens by 0.03 Å. The P moves 0.19 Å relative to those neighbours.", "These energies put the crystal 12 meV per atom above its competing phases of other formulas, which is within the functional's error, so it is taken as level with them, which narrows the chemical potentials' range or fixes them.", "The following capture's numbers are only for information, and aren't settled, since the carrier is loosely trapped, and in an earlier test in GaN such a one's emission came out 0.8 eV too low, or 23% of its gap. At a charge of 0 the defect can capture an electron from the conduction-band bottom, which frees 1.83 eV. The atoms then move, by 2.4 amu^½ Å in mass-weighted distance, and give 0.25 eV to phonons, so the emission peaks at 1.58 eV. Of that relaxation, 0.04 eV is the correction for the cell's size, mostly for the ions' polarisation beyond it. The motion and its forces are only those within the cell. By the forces that set off that motion, the phonons' mean energy is 34 meV, and so the Huang–Rhys factor is 7.3. That makes the band 0.22 eV wide at half its height in the cold, and 0.29 eV at 300 K. The two states' parabolas cross 2.5 eV up, which is the classical barrier to capture without light. Any error in HSE06's gap passes into these energies.", "With the Fermi level at the valence-band top, the formation energy is 4.79 eV at a charge of +3. By these runs that charge is never stable, and in a larger cell the defect may not keep it.", "At a charge of +2 and +1, where it isn't stable, the last carriers may be the band's own, which only so small a cell holds near the defect. In GaN, two holes that spread as far over their neighbours as this one still came out about 0.2 eV too deep, or 6% of its gap, in the larger supercell. HSE06 often makes so wide a gap too narrow, by a few tenths of an eV or, in the widest, by over 2 eV, so levels may lie further from one edge or both than is given, and one just inside the true gap may be missed. The edges' error also passes into the formation energies of charged states, and of those with a shallow or localised carrier.", "The chemical potentials rest on energies at 0 K in r²SCAN, by our DFT code, of the elements, the host and any competing phases, each relaxed within its symmetry and searched for lower magnetic states in small cells. Those phases were picked from lists of known and predicted crystals by earlier calculations and learned potentials' estimates, so one may have been missed. Unmeasured cells that seem to be only the host with a little of the guest weren't counted."], "on HSE06": ["Our DFT code then relaxed the perfect cell and six of the defect's structures in HSE06, on the same lattice. The perfect cell's atoms moved by up to 0.01 Å, which gained 0.00 eV, and the defect's structures were given the same moves beforehand. The valence-band top and the gap of 2.40 eV are HSE06's by our DFT code for the crystal's own cell, whose atoms were relaxed likewise, but on a k-mesh and with its symmetry kept. That hardly changed the gap.", "At each structure's end our DFT code searched for a lower electronic state, with the net spin free. The atoms were held in that search, so it can miss a state that is lower only once they have moved. At a charge of +3 the state that counts is that search's, with opposed moments and no net spin, and lies 0.30 eV below the state with no net spin from which the search began, which is part of its gain on relaxing.", "With r²SCAN, VASP also relaxed the states that are stable or nearly so in a larger supercell, of 96 atoms whose images lie 13.7 Å apart, and corrected them likewise. That changed their energies by +0.02 eV at 0 and +0.03 eV at −1. One more state was run in that cell, but at a charge of 0 in a form that isn't r²SCAN's stable one, a carrier that was held in the first cell didn't stay localised there by our test, which can be too strict, so its energy is less sure. HSE06 wasn't run in that cell, and its energies at those charges are given the same changes. Any other charge takes the change of the nearest one that was repeated without a trapped carrier. Where its own hole is spread and not trapped, that state takes the change of the one without it.", "As the Fermi level rises through the gap, the defect's charge goes from +1 to 0, then −1. (+1/0) lies 0.03 eV above the valence-band top and 2.37 eV below the conduction-band bottom. (0/−1) lies 0.39 eV above the valence-band top and 2.01 eV below the conduction-band bottom.", "Counting from the valence-band top, the study from r²SCAN's energies, in the same gap, has (0/−1) at 0.57 eV. That study's energy at a charge of 0 isn't plain r²SCAN's, whose self-interaction tends to spread a carrier. The trapped hole's energy is taken from its orbital, as calculated in the same structure without that carrier.", "At a charge of −1, it has 4 P at 2.67 Å, where In had 4 P at 2.52 Å. At a charge of 0, with one unpaired electron and 48% of the atoms' spin on one P, it has 4 P at 2.69 to 2.75 Å, where In had 4 P at 2.52 Å. At a charge of +1, with two unpaired electrons and 48% of the atoms' spin on two P, it has 4 P at 2.69 to 2.77 Å, where In had 4 P at 2.52 Å, and lies 0.3 Å off the site.", "The defect's own relaxation in HSE06 gained 0.31 eV at +3, 0.01 eV at +2, 0.02 eV at +1, 0.01 eV at 0 and 0.01 eV at −1. With self-interaction taken out, the study in r²SCAN traps a hole 0.57 eV from the valence-band top, at a charge of 0. Methods can differ by half an eV or more on such a carrier, even on one structure.", "At a charge of 0 the defect can capture an electron from the conduction-band bottom, which frees 2.01 eV. The atoms then move, by 2.7 amu^½ Å in mass-weighted distance, and give 0.28 eV to phonons, so the emission peaks at 1.73 eV. Of that relaxation, 0.03 eV is the correction for the cell's size, mostly for the ions' polarisation beyond it. The motion and its forces are only those within the cell. By the forces that set off that motion, the phonons' mean energy is 34 meV, and so the Huang–Rhys factor is 8.3. That makes the band 0.23 eV wide at half its height in the cold, and 0.30 eV at 300 K. The two states' parabolas cross 2.6 eV up, which is the classical barrier to capture without light. Any error in HSE06's gap passes into these energies. Stiff modes rule the phonons' mean energy, so the Huang–Rhys factor is a lower bound. This hybrid's light, as it's calculated here, wasn't checked against measurement. In r²SCAN a carrier at a charge of 0 didn't stay localised in the larger supercell. The hybrid wasn't run there, so the first cell's small size may be what holds its own, and this capture's numbers are less sure.", "No starting structure put a second hole into the first one's distortion, so a state with two may lie lower than any here, which would deepen its level or add one.", "The level (+1/0) lies so near the valence-band top that the charge +1 may not be stable. HSE06 often makes so wide a gap too narrow, by a few tenths of an eV or, in the widest, by over 2 eV, so levels may lie further from one edge or both than is given, and one just inside the true gap may be missed.", "The search can miss holes that are trapped on separate anions, and the hybrid was given a further start for them only where its notes say so, on one choice of atoms. So a state with several holes may lie lower than any here, by some tenths of an eV or more, which would move or add levels on the valence band's side."], "on DD-RSH-CAM": ["Our DFT code then relaxed the perfect cell and six of the defect's structures in DD-RSH-CAM, on the same lattice. The perfect cell's atoms hardly moved. The valence-band top and the gap of 2.55 eV are DD-RSH-CAM's by our DFT code for the crystal's own cell, whose atoms were relaxed likewise, but on a k-mesh and with its symmetry kept. That hardly changed the gap. DD-RSH-CAM's share of exact exchange falls from 100% at short range to 13% at long range, which is the inverse of the crystal's electronic permittivity, and is half way between at 0.4 Å.", "At each structure's end our DFT code searched for a lower electronic state, with the net spin free. The atoms were held in that search, so it can miss a state that is lower only once they have moved. At a charge of +3 the state that counts is that search's, with opposed moments and no net spin, and lies 0.28 eV below the state with no net spin from which the search began, which is part of its gain on relaxing.", "With r²SCAN, VASP also relaxed the states that are stable or nearly so in a larger supercell, of 96 atoms whose images lie 13.7 Å apart, and corrected them likewise. That changed their energies by +0.02 eV at 0 and +0.03 eV at −1. One more state was run in that cell, but at a charge of 0 in a form that isn't r²SCAN's stable one, a carrier that was held in the first cell didn't stay localised there by our test, which can be too strict, so its energy is less sure. DD-RSH-CAM wasn't run in that cell, and its energies at those charges are given the same changes. Any other charge takes the change of the nearest one that was repeated without a trapped carrier. Where its own hole is spread and not trapped, that state takes the change of the one without it.", "As the Fermi level rises through the gap, the defect's charge goes from +1 to 0, then −1. (+1/0) lies 0.16 eV above the valence-band top and 2.39 eV below the conduction-band bottom. (0/−1) lies 0.52 eV above the valence-band top and 2.03 eV below the conduction-band bottom.", "Counting from the valence-band top, the study from r²SCAN's energies, in HSE06's gap of 2.4 eV, has (0/−1) at 0.57 eV. That puts (0/−1) 1.83 eV below HSE06's conduction-band bottom. That study's energy at a charge of 0 isn't plain r²SCAN's, whose self-interaction tends to spread a carrier. The trapped hole's energy is taken from its orbital, as calculated in the same structure without that carrier.", "At a charge of −1, it has 4 P at 2.66 Å, where In had 4 P at 2.52 Å. At a charge of 0, with one unpaired electron and 48% of the atoms' spin on one P, it has 4 P at 2.68 to 2.74 Å, where In had 4 P at 2.52 Å, and lies 0.3 Å off the site. At a charge of +1, with two unpaired electrons and 48% of the atoms' spin on two P, it has 4 P at 2.69 to 2.76 Å, where In had 4 P at 2.52 Å, and lies 0.3 Å off the site.", "The defect's own relaxation in DD-RSH-CAM gained 0.29 eV at +3, 0.01 eV at +2, 0.02 eV at +1, 0.01 eV at 0 and 0.01 eV at −1. With self-interaction taken out, the study in r²SCAN traps a hole 0.57 eV from the valence-band top, at a charge of 0. Methods can differ by half an eV or more on such a carrier, even on one structure.", "At a charge of 0 the defect can capture an electron from the conduction-band bottom, which frees 2.03 eV. The atoms then move, by 2.7 amu^½ Å in mass-weighted distance, and give 0.28 eV to phonons, so the emission peaks at 1.76 eV. Of that relaxation, 0.03 eV is the correction for the cell's size, mostly for the ions' polarisation beyond it. The motion and its forces are only those within the cell. By the forces that set off that motion, the phonons' mean energy is 34 meV, and so the Huang–Rhys factor is 8.2. That makes the band 0.23 eV wide at half its height in the cold, and 0.30 eV at 300 K. The two states' parabolas cross 2.8 eV up, which is the classical barrier to capture without light. Any error in DD-RSH-CAM's gap passes into these energies. Stiff modes rule the phonons' mean energy, so the Huang–Rhys factor is a lower bound. This hybrid's light, as it's calculated here, wasn't checked against measurement. In r²SCAN a carrier at a charge of 0 didn't stay localised in the larger supercell. The hybrid wasn't run there, so the first cell's small size may be what holds its own, and this capture's numbers are less sure.", "No starting structure put a second hole into the first one's distortion, so a state with two may lie lower than any here, which would deepen its level or add one.", "The search can miss holes that are trapped on separate anions, and the hybrid was given a further start for them only where its notes say so, on one choice of atoms. So a state with several holes may lie lower than any here, by some tenths of an eV or more, which would move or add levels on the valence band's side."]}, "run_times": ["HSE06 single point, with a search for lower states, in our DFT code, 2 runs (48 atoms): 31 to 54 s each on 8 vCPUs (AMD EPYC).", "HSE06 relaxation, with a search for lower states, in our DFT code, 7 runs (48 atoms): 34 to 746 s each on 8 vCPUs (AMD EPYC, Intel Xeon).", "HSE06 band edges of the host in our DFT code, 2 runs (8 atoms): 5 to 9 s each on 16 vCPUs (AMD EPYC).", "HSE06 relaxation of the host's own cell in our DFT code (8 atoms): 13 s on 8 vCPUs (AMD EPYC).", "DD-RSH-CAM single point, with a search for lower states, in our DFT code, 2 runs (48 atoms): 46 to 67 s each on 8 vCPUs (AMD EPYC).", "DD-RSH-CAM relaxation, with a search for lower states, in our DFT code, 7 runs (48 atoms): 33 to 995 s each on 8 vCPUs (AMD EPYC, Intel Xeon).", "DD-RSH-CAM band edges of the host in our DFT code, 2 runs (8 atoms): 6 to 10 s each on 16 vCPUs (AMD EPYC).", "DD-RSH-CAM relaxation of the host's own cell in our DFT code (8 atoms): 36 s on 8 vCPUs (Intel Xeon).", "HSE06 single point of a reference in our DFT code, 2 runs (1 atoms): 12 to 15 s each on 8 vCPUs (AMD EPYC).", "r²SCAN single point, with a search for lower states, in our DFT code, 3 runs (48 atoms): 22 to 76 s each on 8 vCPUs (AMD EPYC, Intel Xeon).", "r²SCAN single point of a reference in our DFT code, 2 runs (1 atoms): 4 s each on 8 vCPUs (AMD EPYC)."]}